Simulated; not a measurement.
{"formula": "RbTaOBr4", "space_group": "C2", "property": "electric field gradients and quadrupole couplings", "method": {"name": "r²SCAN+rVV10", "program": "dft", "known_error": "In our tests on 74 crystals, 83 quadrupole couplings of various elements lay typically 10% from the measured ones, and within 25% four times in five, though small ones can be far off."}, "notes": ["The gradients are for atoms at rest. Vzz is the tensor's principal value of largest size. A coupling is the size of eQVzz/h, for the isotope's tabulated quadrupole moment Q (Stone, IAEA, INDC(NDS)-0833, 2021). A site's number counts its element's sites in the structure's order.", "Spin–orbit coupling is left out, which can move the gradients at and beside Ta. In our tests it moved some heavy elements' by next to nothing, and Bi's in Bi₂Se₃ by over half.", "The remaining notes are on the crystal's structure and ground state.", "The gap of a halide in r²SCAN+rVV10 is typically 25 to 35% too narrow, by our tests.", "With spin–orbit coupling a gap in r²SCAN+rVV10 is usually too narrow, so it needn't be nearer the real one than the gap without."], "values": {"sites": {"Rb": {"Vzz_1e21_V_per_m2": 3.08, "asymmetry": 0.6, "isotope": "87Rb", "quadrupole_coupling_size_MHz": 9.95, "highest_NQR_line_MHz": 5.27}, "Ta": {"Vzz_1e21_V_per_m2": -55.2, "asymmetry": 0.11, "isotope": "181Ta", "quadrupole_coupling_size_MHz": 4231, "highest_NQR_line_MHz": 906}, "O": {"Vzz_1e21_V_per_m2": -0.95, "asymmetry": 0.66, "isotope": "17O", "quadrupole_coupling_size_MHz": 0.587, "highest_NQR_line_MHz": 0.164}, "Br1": {"Vzz_1e21_V_per_m2": 20.2, "asymmetry": 0.44, "Vzz_axis": "towards a neighbouring Ta", "isotope": "79Br", "quadrupole_coupling_size_MHz": 151, "highest_NQR_line_MHz": 77.7}, "Br2": {"Vzz_1e21_V_per_m2": 21.4, "asymmetry": 0.37, "Vzz_axis": "towards a neighbouring Ta", "isotope": "79Br", "quadrupole_coupling_size_MHz": 160, "highest_NQR_line_MHz": 81.8}}}, "structure": {"cell": {"a": 13.217, "b": 3.92, "c": 7.886, "beta": 108.11}, "sites": [["Rb", "2a", 0, 0, 0], ["Ta", "2b", 0, 0.4602, 0.5], ["O", "2b", 0, 0.9946, 0.5], ["Br", "4c", 0.1409, 0.5031, 0.3439], ["Br", "4c", 0.147, 0.5018, 0.8002]], "relaxed_in": "r²SCAN+rVV10", "starting_structure": "a calculated one from the Alexandria database"}, "ground_state": {"method": "r²SCAN+rVV10", "program": "dft", "energy_above_hull_meV_per_atom": 2, "magnetic_order": "none"}, "notes_on_the_results": {"notes": ["By Löwdin's projections, Br1's p orbital along the axis of Vzz holds 1.67 electrons, and the two across it 1.86 each on average; Br2's p orbital along the axis of Vzz holds 1.67 electrons, and the two across it 1.87 each on average. These counts move charge from anions to cations, so they compare only between sites with like neighbours, and to about 0.03 electron. In our tests an imbalance of under 0.2 electron followed the gradient poorly."]}, "run_times": {"this_property": ["r²SCAN+rVV10 single point with electric field gradients (7 atoms, 225 k-points): 12 s on 4 vCPUs (AMD EPYC).", "r²SCAN+rVV10 single point (7 atoms, 225 k-points): 15 s on 4 vCPUs (AMD EPYC).", "Together these used 1.8 vCPU-minutes."]}}